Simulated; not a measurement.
{"formula": "La2MnPd4As3", "space_group": "P-4m2", "property": "relaxed structure and formation energy", "method": {"name": "r²SCAN", "program": "dft", "known_error": "On magnetic metals in our tests, it missed measured formation enthalpies by 0.08 eV per atom and volumes by 2% on average. Its competing phases and elements may have used any of our builds. Put on one zero, their energies agreed within 0.13 meV per atom in nine of ten, but about one magnetic run in fifty ended in another state."}, "notes": ["A learned potential took the relaxation's first steps, and DFT finished it. No distortion of lower symmetry was looked for, except any that an order of spins or orbitals brings, so the crystal may be unstable against one.", "The hull is built from a list of measured and predicted phases of these elements, in the same method. Most of those were relaxed by a learned potential and then loosely by DFT, which in a few left the potential's cell as it was.", "In our tests the cohesive energies of 22 transition metals missed by 0.4 eV per atom on average, and a compound carries its elements' errors in proportion.", "The states at the Fermi level are averaged over about 0.1 eV.", "A label such as Pd1 counts that element's sites, in the structure's order.", "Our list of phases has no other structure of this formula, so none was compared.", "r²SCAN can give a metal moments that are too large, or that the real one lacks, and can choose the wrong order."], "structure": {"cell": {"a": 4.311, "c": 10.558}, "sites": [["La", "2g", 0, 0.5, 0.2641], ["Mn", "1a", 0, 0, 0], ["Pd", "1c", 0.5, 0.5, 0.5], ["Pd", "1d", 0, 0, 0.5], ["Pd", "2g", 0, 0.5, 0.8694], ["As", "1b", 0.5, 0.5, 0], ["As", "2g", 0, 0.5, 0.6353]], "relaxed_in": "r²SCAN", "before_relaxation": {"source": "a calculated one from the Alexandria database", "space_group": "P-4m2", "cell": {"a": 4.3, "c": 10.702}, "sites": [["La", "2g", 0, 0.5, 0.2617], ["Mn", "1a", 0, 0, 0], ["Pd", "1c", 0.5, 0.5, 0.5], ["Pd", "1d", 0, 0, 0.5], ["Pd", "2g", 0, 0.5, 0.8667], ["As", "1b", 0.5, 0.5, 0], ["As", "2g", 0, 0.5, 0.6353]]}}, "values": {"formation_energy_eV_per_atom": -0.947, "energy_above_hull_meV_per_atom": 87, "cohesive_energy_eV_per_atom": 4.56, "band_gap_eV": 0.0, "states_at_fermi_level_per_eV_per_atom": 0.44, "unenhanced_sommerfeld_coefficient_mJ_per_K2_per_mol_of_atoms": 1.03, "density_g_per_cm3": 8.32, "volume_Å3_per_atom": 19.62, "magnetic_order": "antiferromagnetic", "kind_of_order_is_decided_in_this_method": true, "net_moment_μB_per_formula_unit": 0.0, "dimensions_of_bonding": 3, "is_polar": false, "nearest_neighbours_Å": {"Pd–As": 2.47, "Mn–Pd": 2.56, "La–As": 3.23}, "neighbours": {"La": "6 As (4 at 3.23 and 2 at 3.52 Å), 8 Pd (4 at 3.29 and 4 at 3.36 Å) and 2 Mn at 3.52 Å [1 more As at 3.92 Å]", "Mn": "4 Pd at 2.56 Å, 4 As at 3.05 Å and 4 La at 3.52 Å", "Pd1 and Pd2": "4 As at 2.59 Å, 4 Pd at 3.05 Å and 4 La at 3.29 Å [PdAs₄ tetrahedron]", "Pd3": "3 As (1 at 2.47 and 2 at 2.56 Å), 2 Mn at 2.56 Å and 4 La at 3.36 Å", "As1": "4 Pd at 2.56 Å, 4 Mn at 3.05 Å and 4 La at 3.52 Å [distorted AsPd₄Mn₄La₄ cuboctahedron]", "As2": "5 Pd (1 at 2.47 and 4 at 2.59 Å) and 4 La at 3.23 Å"}, "lowest_mixture_of_other_formulas": [{"formula": "LaPd2As2", "space_group": "P4/nmm", "share_of_atoms": 0.5, "formation_energy_eV_per_atom": -1.013, "structure_is_by_analogy": true}, {"formula": "LaPdAs", "space_group": "P6_3/mmc", "share_of_atoms": 0.3, "formation_energy_eV_per_atom": -1.398, "structure_is_from": "the Materials Project"}, {"formula": "MnPd", "space_group": "P4/mmm", "share_of_atoms": 0.2, "formation_energy_eV_per_atom": -0.544, "structure_is_from": "the Materials Project"}], "energy_above_that_mixture_meV_per_atom": 87}, "notes_on_the_results": {"notes": ["Through its 6 As, La shares faces with 2 La, edges with 2 La, 2 Mn and 9 Pd, and corners with 8 La (La–As–La 129 to 142°), 4 Mn and 10 Pd. Through its 4 As, Mn shares edges with 4 La, 4 Mn and 4 Pd, and corners with 8 La, 4 Mn (Mn–As–Mn 180°) and 8 Pd. Through their 4 As, Pd1 and Pd2 each share edges with 4 La and 4 Pd, and corners with 8 La and 8 Pd (Pd–As–Pd 113 to 124°). Through its 3 As, Pd3 shares edges with 5 La and 2 Mn, and corners with 2 La, 4 Mn and 10 Pd (Pd–As–Pd 107 to 124°).", "The formation energy is relative to double hcp La, antiferromagnetic δ-Mn (lower in r²SCAN than its usual form), fcc Pd (ferromagnetic in r²SCAN, unlike the real metal; the moments lower that metal by about 10 meV per Pd atom) and black As (not its usual form)."]}, "run_times": {"relaxation_and_ground_state": ["The learned potential PET-OMat, first guess at the structure, which DFT may not use (10 atoms): 9 s on 4 vCPUs (Intel Xeon).", "r²SCAN single point, 4 runs (10 atoms, spin-polarised): from 12 s (64 k-points) to 46 s (432 k-points) on 4 vCPUs (AMD EPYC), summing to 1.8 min.", "r²SCAN single point, 8 runs (spin-polarised): from 15 s (10 atoms, 486 k-points) to 47 s (40 atoms, 81 k-points, light settings) on 16 vCPUs, summing to 3.5 min.", "r²SCAN relaxation, 2 runs (spin-polarised, 5 steps): 16 s (10 atoms, 196 k-points) and 89 s (20 atoms, 100 k-points) on 16 vCPUs.", "r²SCAN single point with band energies (20 atoms, 243 k-points, bands at 60 k-points, spin-polarised): 74 s on 16 vCPUs (AMD EPYC).", "Together these used 1.9 vCPU-hours."]}}